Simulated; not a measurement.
{"material": "amorphous Ta₀.₆Ge₀.₄O₂.₃ on Ge", "family": "amorphous insulators on silicon, germanium and other cubic channels", "design": {"channel": "Ge", "host": "Ta", "guest": "Ge", "share": 0.4, "nitrogen": 0}, "what": "one periodic stack of amorphous Ta₀.₆Ge₀.₄O₂.₃ and Ge(001), with two interfaces", "formula": "Ta24Ge104O108", "method": "A stack is periodic, with two abrupt interfaces on Ge(001), and has no native oxide, interlayer, hydrogen or fixed charge. The insulator has just enough extra anions to take the electrons of the faces' cut bonds. The insulator was melted and quenched between the faces by the learned potential PET-MAD, with every mass set to 25 u, under restraints that keep the channel whole, its back bonds free of anions, the anions apart and the film unpolarised. Then r²SCAN relaxed it for up to about eight steps at one k-point, with the channel's inner planes held, and lined up the two sides by the potentials at their atoms. The insulator's edges are medians over 6 cells of the glass alone, which PET-MAD quenched and r²SCAN relaxed. They are from PBE0 with 1/ε∞ of exact exchange, in one snapshot of PET-MAD's zero-point and 300 K vibrations. The channel's edges are HSE06's at r²SCAN's lattice, with the valence edge raised as spin–orbit coupling raises r²SCAN's. The code is our DFT code, but for the channel's lattice and spin–orbit shift and the glass's ε∞, which are VASP's.", "check_against_measurements": {"summary": "This method failed its check, against internal photoemission from one group on 12 channels and photoemission from seven groups on silicon. Between channels, a change in the insulator's conduction edge over the channel's valence edge was 0.68 eV off (root mean square), where 0.5 was allowed and predicting no change gives 0.70. A change of insulator was 0.69 eV off for electrons, against 0.64, and 0.87 for holes, against 0.92. Without silica, both were about twice as far off as predicting no change. Against internal photoemission, the conduction edges of insulators other than silica lay 0.5 eV too low on silicon, on average, and 0.5 eV too high on germanium. Barriers for holes were 0.7 eV too high on average, and Al₂O₃'s and HfO₂'s on silicon 0.9 to 2.3 eV too high. Nine of the alloy channels weren't compared, SiGe among them. The channel's gap, which the barrier for electrons subtracts, is unchecked, as are the density, the permittivity and the bonds.", "properties": {}}, "caveats": ["The potential feels no long-range field, and it sets where the ions near the interface end up, and so the interface's dipole. Melting eight pairs again in r²SCAN moved their mean barriers by up to 0.7 eV, and the standard errors leave that out.", "A stack has a gap if r²SCAN gives it over 0.3 eV at its one k-point. The others are averaged in, and the mean is unsound if they are the majority.", "By our own rule, a cell is partly crystallised if its cations' strongest Bragg peak is over half a perfect crystal's. Glassy ones have 0.15 to 0.4 of it, and some lie between.", "The hybrid's gaps of these glasses can miss those of real films by about 2 eV either way. Silica's is 9.9 eV against a measured 8.9 (Afanas'ev and Stesmans, 2000)."], "this_stack": {"electron_barrier_ev": 2.181, "hole_barrier_ev": 3.459, "r2scan_gap_at_one_k_point_ev": 1.131}, "mean_of_all_stacks": {"electron_barrier_ev": 1.838, "hole_barrier_ev": 3.802, "percent_with_a_gap": 90.0}, "partly_crystallised": false, "strongest_bragg_peak_of_the_cations": 0.216, "mean_atom_of_the_channel_faces": {"bonds_to_insulator_anions": 2.25, "bonds_to_insulator_cations": 0.0, "bonds_along_the_face": 0.0, "share_with_under_four_bonds": 0.0}, "largest_force_left_ev_angstrom": 0.084, "quench_ps": 13.8, "structure_from_learned_potential": {"lattice_angstrom": [[11.361, 0.0, 0.0], [0.0, 11.361, 0.0], [0.0, 0.0, 36.359]], "sites_fractional": [["Ge", 0.0144, 0.0187, 0.3881], ["Ge", 0.1572, 0.2589, 0.41], ["Ge", 0.0004, 0.5417, 0.3813], ["Ge", 0.2131, 0.7273, 0.39], ["Ge", 0.5011, 0.1126, 0.4119], ["Ge", 0.7521, 0.2376, 0.3953], ["Ge", 0.5165, 0.5168, 0.3915], ["Ge", 0.6543, 0.7574, 0.3967], ["Ge", 0.1197, 0.3807, 0.3532], ["Ge", 0.3633, 0.151, 0.3559], ["Ge", 0.1199, 0.8739, 0.3502], ["Ge", 0.3738, 0.6285, 0.3535], ["Ge", 0.6274, 0.3727, 0.3544], ["Ge", 0.8762, 0.1295, 0.3498], ["Ge", 0.5889, 0.9067, 0.3506], ["Ge", 0.8496, 0.6623, 0.3527], ["Ge", 0.0018, 0.2544, 0.3124], ["Ge", 0.2569, 0.0012, 0.315], ["Ge", 0.995, 0.751, 0.3115], ["Ge", 0.2545, 0.4987, 0.3142], ["Ge", 0.5024, 0.2492, 0.3137], ["Ge", 0.7482, 0.9974, 0.3132], ["Ge", 0.4979, 0.7525, 0.3125], ["Ge", 0.754, 0.5044, 0.315], ["Ge", 0.125, 0.125, 0.2734], ["Ge", 0.375, 0.375, 0.2734], ["Ge", 0.125, 0.625, 0.2734], ["Ge", 0.375, 0.875, 0.2734], ["Ge", 0.625, 0.125, 0.2734], ["Ge", 0.875, 0.375, 0.2734], ["Ge", 0.625, 0.625, 0.2734], ["Ge", 0.875, 0.875, 0.2734], ["Ge", 0.0, 0.0, 0.2343], ["Ge", 0.25, 0.25, 0.2343], ["Ge", 0.0, 0.5, 0.2343], ["Ge", 0.25, 0.75, 0.2343], ["Ge", 0.5, 0.0, 0.2343], ["Ge", 0.75, 0.25, 0.2343], ["Ge", 0.5, 0.5, 0.2343], ["Ge", 0.75, 0.75, 0.2343], ["Ge", 0.125, 0.375, 0.1953], ["Ge", 0.375, 0.125, 0.1953], ["Ge", 0.125, 0.875, 0.1953], ["Ge", 0.375, 0.625, 0.1953], ["Ge", 0.625, 0.375, 0.1953], ["Ge", 0.875, 0.125, 0.1953], ["Ge", 0.625, 0.875, 0.1953], ["Ge", 0.875, 0.625, 0.1953], ["Ge", 0.0, 0.25, 0.1562], ["Ge", 0.25, 0.0, 0.1562], ["Ge", 0.0, 0.75, 0.1562], ["Ge", 0.25, 0.5, 0.1562], ["Ge", 0.5, 0.25, 0.1562], ["Ge", 0.75, 0.0, 0.1562], ["Ge", 0.5, 0.75, 0.1562], ["Ge", 0.75, 0.5, 0.1562], ["Ge", 0.125, 0.125, 0.1172], ["Ge", 0.375, 0.375, 0.1172], ["Ge", 0.125, 0.625, 0.1172], ["Ge", 0.375, 0.875, 0.1172], ["Ge", 0.625, 0.125, 0.1172], ["Ge", 0.875, 0.375, 0.1172], ["Ge", 0.625, 0.625, 0.1172], ["Ge", 0.875, 0.875, 0.1172], ["Ge", 0.0075, 0.9905, 0.0795], ["Ge", 0.2492, 0.2544, 0.0778], ["Ge", 0.0019, 0.4963, 0.0796], ["Ge", 0.2582, 0.7429, 0.0773], ["Ge", 0.5024, 0.9951, 0.0794], ["Ge", 0.7565, 0.2493, 0.0774], ["Ge", 0.5045, 0.4938, 0.078], ["Ge", 0.7499, 0.751, 0.0788], ["Ge", 0.0966, 0.3511, 0.0402], ["Ge", 0.3851, 0.1275, 0.0427], ["Ge", 0.1327, 0.8693, 0.04], ["Ge", 0.3701, 0.6017, 0.0382], ["Ge", 0.6395, 0.3804, 0.0382], ["Ge", 0.8756, 0.1057, 0.0424], ["Ge", 0.6111, 0.8581, 0.0404], ["Ge", 0.8793, 0.6268, 0.0428], ["Ge", 0.0115, 0.1624, 0.9941], ["Ge", 0.2506, 0.0137, 0.0064], ["Ge", 0.0219, 0.7249, 0.0032], ["Ge", 0.2067, 0.4964, 0.0046], ["Ge", 0.5339, 0.2284, 0.0052], ["Ge", 0.7268, 0.9986, 0.0068], ["Ge", 0.5169, 0.7043, 0.0008], ["Ge", 0.752, 0.5254, 0.9999], ["O", 0.2965, 0.4427, 0.7661], ["O", 0.879, 0.4151, 0.7604], ["Ge", 0.4536, 0.6593, 0.6432], ["Ta", 0.7707, 0.9841, 0.4433], ["Ge", 0.8513, 0.6239, 0.8309], ["O", 0.9059, 0.4646, 0.4118], ["O", 0.9895, 0.8627, 0.7194], ["Ge", 0.411, 0.3347, 0.4506], ["O", 0.9393, 0.3871, 0.5573], ["Ge", 0.0244, 0.4694, 0.5255], ["O", 0.5313, 0.9308, 0.8279], ["O", 0.6208, 0.42, 0.8923], ["O", 0.6105, 0.7439, 0.546], ["Ta", 0.7351, 0.7397, 0.6692], ["O", 0.8293, 0.9424, 0.8995], ["O", 0.6383, 0.6206, 0.9838], ["O", 0.2621, 0.0126, 0.6299], ["O", 0.445, 0.4421, 0.8377], ["Ge", 0.3, 0.44, 0.63], ["O", 0.0841, 0.3007, 0.7565], ["Ge", 0.679, 0.9689, 0.9214], ["O", 0.2494, 0.0668, 0.8766], ["Ta", 0.6116, 0.4277, 0.8404], ["O", 0.1683, 0.5002, 0.6446], ["Ge", 0.4171, 0.8878, 0.9416], ["O", 0.3106, 0.5293, 0.9019], ["O", 0.8881, 0.287, 0.884], ["O", 0.4862, 0.6086, 0.7464], ["O", 0.8197, 0.3502, 0.6222], ["O", 0.3142, 0.6574, 0.8006], ["O", 0.4562, 0.0049, 0.4453], ["O", 0.4692, 0.239, 0.8854], ["O", 0.124, 0.7688, 0.7722], ["O", 0.2373, 0.2989, 0.8965], ["O", 0.4438, 0.7481, 0.9607], ["O", 0.4387, 0.4741, 0.4323], ["O", 0.7178, 0.8278, 0.4362], ["O", 0.339, 0.764, 0.641], ["Ge", 0.3371, 0.5892, 0.7573], ["O", 0.0657, 0.2981, 0.4471], ["Ge", 0.8603, 0.4621, 0.5901], ["O", 0.3867, 0.3469, 0.4975], ["O", 0.0119, 0.615, 0.7172], ["O", 0.5406, 0.9744, 0.9494], ["Ta", 0.1319, 0.6926, 0.819], ["O", 0.8743, 0.2016, 0.7955], ["O", 0.5274, 0.2408, 0.4396], ["Ta", 0.1963, 0.8506, 0.6374], ["O", 0.4492, 0.7809, 0.4929], ["O", 0.0915, 0.9072, 0.9061], ["O", 0.2438, 0.7164, 0.8616], ["O", 0.9286, 0.453, 0.4877], ["O", 0.2574, 0.803, 0.4313], ["O", 0.2567, 0.6495, 0.7225], ["O", 0.0772, 0.5478, 0.7831], ["Ta", 0.324, 0.2031, 0.8616], ["O", 0.8289, 0.2744, 0.7066], ["O", 0.306, 0.2872, 0.6405], ["O", 0.8442, 0.6391, 0.7819], ["O", 0.9634, 0.0993, 0.7253], ["O", 0.7587, 0.0128, 0.4895], ["Ta", 0.9526, 0.9188, 0.9322], ["O", 0.0584, 0.9592, 0.6547], ["O", 0.0506, 0.4527, 0.9164], ["O", 0.6844, 0.2891, 0.8301], ["O", 0.2651, 0.1202, 0.6997], ["O", 0.2569, 0.6017, 0.512], ["Ge", 0.3818, 0.9771, 0.7063], ["O", 0.2038, 0.507, 0.8361], ["O", 0.9767, 0.4175, 0.6777], ["Ge", 0.6579, 0.6645, 0.584], ["O", 0.4943, 0.7757, 0.4153], ["O", 0.4026, 0.5186, 0.6565], ["Ta", 0.0195, 0.5653, 0.6595], ["Ta", 0.1652, 0.3908, 0.7948], ["O", 0.4955, 0.6698, 0.855], ["Ta", 0.8675, 0.3207, 0.8348], ["Ge", 0.4654, 0.701, 0.5348], ["Ta", 0.2169, 0.1537, 0.6538], ["O", 0.9845, 0.0479, 0.9611], ["O", 0.7249, 0.7532, 0.6167], ["O", 0.1644, 0.1425, 0.9978], ["Ge", 0.9301, 0.369, 0.4482], ["O", 0.739, 0.5379, 0.5739], ["O", 0.3571, 0.8655, 0.8986], ["Ta", 0.4051, 0.8473, 0.4493], ["O", 0.064, 0.2175, 0.6526], ["Ge", 0.9483, 0.5503, 0.7558], ["Ta", 0.2203, 0.8971, 0.8682], ["Ta", 0.347, 0.5758, 0.854], ["Ta", 0.6027, 0.2657, 0.9173], ["O", 0.7503, 0.3096, 0.9411], ["Ta", 0.3196, 0.4615, 0.5297], ["O", 0.9309, 0.9857, 0.4286], ["O", 0.7532, 0.7194, 0.8508], ["O", 0.1602, 0.3981, 0.5246], ["O", 0.8001, 0.4805, 0.8448], ["O", 0.2952, 0.256, 0.4312], ["O", 0.1097, 0.6231, 0.4072], ["O", 0.2935, 0.9201, 0.8219], ["O", 0.7682, 0.9434, 0.963], ["O", 0.6289, 0.7702, 0.7915], ["O", 0.1437, 0.8034, 0.5925], ["O", 0.9937, 0.6356, 0.8453], ["O", 0.3186, 0.446, 0.5822], ["O", 0.6188, 0.8552, 0.8938], ["O", 0.4111, 0.1349, 0.8211], ["O", 0.6666, 0.117, 0.9072], ["Ge", 0.4133, 0.9939, 0.8027], ["O", 0.8603, 0.109, 0.6571], ["O", 0.0892, 0.8415, 0.8378], ["O", 0.1045, 0.7257, 0.6651], ["O", 0.4686, 0.5489, 0.5292], ["O", 0.1339, 0.1063, 0.4036], ["O", 0.2523, 0.4208, 0.965], ["O", 0.164, 0.8382, 0.5105], ["O", 0.7242, 0.6731, 0.7203], ["O", 0.9582, 0.7833, 0.9627], ["O", 0.0156, 0.3702, 0.8255], ["O", 0.5069, 0.2734, 0.9593], ["O", 0.2339, 0.274, 0.8223], ["Ta", 0.6386, 0.6422, 0.7622], ["O", 0.7924, 0.89, 0.6802], ["O", 0.5641, 0.7151, 0.6715], ["Ta", 0.1298, 0.7673, 0.7203], ["O", 0.9648, 0.5523, 0.611], ["O", 0.2969, 0.95, 0.9654], ["Ta", 0.9294, 0.2468, 0.7487], ["O", 0.4118, 0.9773, 0.7559], ["O", 0.8171, 0.2632, 0.4397], ["O", 0.9878, 0.2818, 0.964], ["O", 0.6717, 0.0955, 0.4124], ["O", 0.124, 0.6188, 0.9874], ["Ta", 0.9049, 0.3738, 0.9321], ["Ge", 0.2039, 0.4279, 0.9192], ["O", 0.8595, 0.6382, 0.6653], ["O", 0.8506, 0.5021, 0.9623], ["O", 0.6395, 0.6041, 0.406], ["O", 0.0428, 0.6164, 0.5388], ["Ta", 0.9014, 0.2702, 0.6595], ["O", 0.5213, 0.6203, 0.602], ["O", 0.6421, 0.519, 0.7973], ["Ta", 0.5996, 0.7933, 0.8466], ["Ta", 0.9347, 0.9827, 0.6868], ["Ta", 0.1796, 0.7263, 0.5422], ["O", 0.2338, 0.8821, 0.701], ["O", 0.6541, 0.1327, 0.9976], ["O", 0.3449, 0.7477, 0.5602]]}, "structure_after_r2scan": {"lattice_angstrom": [[11.361, 0.0, 0.0], [0.0, 11.361, 0.0], [0.0, 0.0, 36.359]], "sites_fractional": [["Ge", 0.0198, 0.0256, 0.3863], ["Ge", 0.1564, 0.2705, 0.4019], ["Ge", 0.9877, 0.5404, 0.3795], ["Ge", 0.2053, 0.7212, 0.3888], ["Ge", 0.4923, 0.124, 0.4148], ["Ge", 0.7468, 0.2381, 0.3914], ["Ge", 0.5204, 0.5327, 0.3913], ["Ge", 0.6502, 0.7845, 0.3974], ["Ge", 0.108, 0.391, 0.3483], ["Ge", 0.434, 0.0755, 0.3498], ["Ge", 0.1144, 0.8702, 0.3506], ["Ge", 0.3708, 0.6306, 0.3534], ["Ge", 0.6266, 0.3822, 0.3549], ["Ge", 0.8752, 0.1298, 0.3488], ["Ge", 0.5915, 0.9078, 0.3451], ["Ge", 0.8414, 0.6702, 0.3532], ["Ge", 0.9994, 0.2532, 0.3105], ["Ge", 0.2533, 0.9963, 0.3157], ["Ge", 0.9921, 0.7477, 0.3109], ["Ge", 0.2544, 0.5004, 0.3129], ["Ge", 0.5058, 0.2497, 0.3146], ["Ge", 0.7512, 0.0002, 0.3112], ["Ge", 0.4951, 0.7495, 0.311], ["Ge", 0.7561, 0.5077, 0.3144], ["Ge", 0.125, 0.125, 0.2734], ["Ge", 0.375, 0.375, 0.2734], ["Ge", 0.125, 0.625, 0.2734], ["Ge", 0.375, 0.875, 0.2734], ["Ge", 0.625, 0.125, 0.2734], ["Ge", 0.875, 0.375, 0.2734], ["Ge", 0.625, 0.625, 0.2734], ["Ge", 0.875, 0.875, 0.2734], ["Ge", 0.0, 0.0, 0.2343], ["Ge", 0.25, 0.25, 0.2343], ["Ge", 0.0, 0.5, 0.2343], ["Ge", 0.25, 0.75, 0.2343], ["Ge", 0.5, 0.0, 0.2343], ["Ge", 0.75, 0.25, 0.2343], ["Ge", 0.5, 0.5, 0.2343], ["Ge", 0.75, 0.75, 0.2343], ["Ge", 0.125, 0.375, 0.1953], ["Ge", 0.375, 0.125, 0.1953], ["Ge", 0.125, 0.875, 0.1953], ["Ge", 0.375, 0.625, 0.1953], ["Ge", 0.625, 0.375, 0.1953], ["Ge", 0.875, 0.125, 0.1953], ["Ge", 0.625, 0.875, 0.1953], ["Ge", 0.875, 0.625, 0.1953], ["Ge", 0.0, 0.25, 0.1562], ["Ge", 0.25, 0.0, 0.1562], ["Ge", 0.0, 0.75, 0.1562], ["Ge", 0.25, 0.5, 0.1562], ["Ge", 0.5, 0.25, 0.1562], ["Ge", 0.75, 0.0, 0.1562], ["Ge", 0.5, 0.75, 0.1562], ["Ge", 0.75, 0.5, 0.1562], ["Ge", 0.125, 0.125, 0.1172], ["Ge", 0.375, 0.375, 0.1172], ["Ge", 0.125, 0.625, 0.1172], ["Ge", 0.375, 0.875, 0.1172], ["Ge", 0.625, 0.125, 0.1172], ["Ge", 0.875, 0.375, 0.1172], ["Ge", 0.625, 0.625, 0.1172], ["Ge", 0.875, 0.875, 0.1172], ["Ge", 0.0046, 0.9922, 0.0793], ["Ge", 0.247, 0.256, 0.0778], ["Ge", 0.9993, 0.4975, 0.0788], ["Ge", 0.2558, 0.746, 0.0771], ["Ge", 0.5004, 0.9971, 0.0791], ["Ge", 0.754, 0.2509, 0.0771], ["Ge", 0.5023, 0.496, 0.0775], ["Ge", 0.7478, 0.753, 0.0784], ["Ge", 0.0976, 0.3544, 0.0388], ["Ge", 0.3812, 0.1291, 0.0419], ["Ge", 0.1304, 0.8731, 0.0387], ["Ge", 0.3689, 0.6073, 0.0374], ["Ge", 0.6357, 0.3817, 0.0366], ["Ge", 0.8722, 0.1077, 0.0416], ["Ge", 0.6099, 0.8622, 0.039], ["Ge", 0.8779, 0.6308, 0.0413], ["Ge", 0.0133, 0.1724, 0.9962], ["Ge", 0.2467, 0.0185, 0.0046], ["Ge", 0.0209, 0.7291, 0.0014], ["Ge", 0.2055, 0.5029, 0.0044], ["Ge", 0.5277, 0.2296, 0.0036], ["Ge", 0.7218, 0.0051, 0.0052], ["Ge", 0.5133, 0.7106, 0.9994], ["Ge", 0.7458, 0.5318, 0.9991], ["O", 0.2592, 0.4453, 0.763], ["O", 0.8532, 0.413, 0.7542], ["Ge", 0.4125, 0.6663, 0.6422], ["Ta", 0.7881, 0.0198, 0.4424], ["Ge", 0.823, 0.6172, 0.829], ["O", 0.8993, 0.4365, 0.4056], ["O", 0.9539, 0.8569, 0.7171], ["Ge", 0.3992, 0.3533, 0.4464], ["O", 0.8833, 0.3955, 0.5516], ["Ge", 0.987, 0.4705, 0.5243], ["O", 0.5253, 0.9366, 0.8191], ["O", 0.6066, 0.4326, 0.8908], ["O", 0.58, 0.741, 0.545], ["Ta", 0.6973, 0.7377, 0.6709], ["O", 0.8217, 0.9524, 0.8985], ["O", 0.6325, 0.6245, 0.9818], ["O", 0.2141, 0.0176, 0.6273], ["O", 0.4059, 0.4456, 0.8359], ["Ge", 0.2649, 0.4452, 0.626], ["O", 0.059, 0.2993, 0.7556], ["Ge", 0.6712, 0.9725, 0.9189], ["O", 0.2468, 0.0761, 0.8727], ["Ta", 0.5702, 0.4022, 0.8424], ["O", 0.1307, 0.5025, 0.6389], ["Ge", 0.4082, 0.8877, 0.9398], ["O", 0.2896, 0.5412, 0.9008], ["O", 0.8769, 0.2831, 0.8849], ["O", 0.457, 0.589, 0.7453], ["O", 0.7855, 0.3395, 0.6198], ["O", 0.2848, 0.6624, 0.798], ["O", 0.4344, 0.0177, 0.446], ["O", 0.4767, 0.265, 0.874], ["O", 0.0917, 0.7694, 0.7698], ["O", 0.243, 0.3058, 0.896], ["O", 0.4374, 0.7486, 0.9588], ["O", 0.4502, 0.4922, 0.4335], ["O", 0.7268, 0.8668, 0.4316], ["O", 0.3003, 0.7712, 0.6377], ["Ge", 0.3066, 0.5896, 0.7555], ["O", 0.074, 0.2945, 0.4426], ["Ge", 0.8157, 0.4573, 0.5894], ["O", 0.3377, 0.3565, 0.4897], ["O", 0.9857, 0.6116, 0.7147], ["O", 0.5336, 0.9726, 0.9462], ["Ta", 0.1052, 0.7014, 0.8176], ["O", 0.8524, 0.2013, 0.7937], ["O", 0.5152, 0.252, 0.4415], ["Ta", 0.1537, 0.8535, 0.6351], ["O", 0.4266, 0.7896, 0.4928], ["O", 0.0808, 0.9248, 0.9041], ["O", 0.217, 0.7239, 0.8602], ["O", 0.9168, 0.4465, 0.4813], ["O", 0.2521, 0.8033, 0.4287], ["O", 0.2333, 0.6578, 0.7202], ["O", 0.0459, 0.5493, 0.7818], ["Ta", 0.3159, 0.2141, 0.8574], ["O", 0.7971, 0.2685, 0.7048], ["O", 0.2733, 0.2923, 0.635], ["O", 0.8103, 0.6277, 0.7797], ["O", 0.9332, 0.0971, 0.7222], ["O", 0.773, 0.0313, 0.489], ["Ta", 0.944, 0.9294, 0.9327], ["O", 0.0082, 0.9457, 0.6511], ["O", 0.0445, 0.4487, 0.9151], ["O", 0.6696, 0.2766, 0.8316], ["O", 0.2444, 0.1251, 0.697], ["O", 0.213, 0.6022, 0.5089], ["Ge", 0.348, 0.9808, 0.7039], ["O", 0.1742, 0.5152, 0.8344], ["O", 0.9392, 0.418, 0.674], ["Ge", 0.6196, 0.6667, 0.5851], ["O", 0.4964, 0.7947, 0.4165], ["O", 0.3649, 0.5228, 0.6535], ["Ta", 0.983, 0.565, 0.6569], ["Ta", 0.1352, 0.3944, 0.795], ["O", 0.4634, 0.6829, 0.8529], ["Ta", 0.8426, 0.3133, 0.8361], ["Ge", 0.4328, 0.7029, 0.5341], ["Ta", 0.188, 0.1606, 0.6521], ["O", 0.9757, 0.0519, 0.9637], ["O", 0.6873, 0.7528, 0.6178], ["O", 0.1656, 0.1467, 0.9919], ["Ge", 0.932, 0.3529, 0.4446], ["O", 0.6869, 0.5304, 0.5779], ["O", 0.3438, 0.8686, 0.8969], ["Ta", 0.3931, 0.8563, 0.4488], ["O", 0.0322, 0.2138, 0.6534], ["Ge", 0.9211, 0.5485, 0.7534], ["Ta", 0.2072, 0.9051, 0.8669], ["Ta", 0.321, 0.584, 0.8523], ["Ta", 0.5938, 0.2708, 0.9169], ["O", 0.7338, 0.3195, 0.9388], ["Ta", 0.2804, 0.4657, 0.5261], ["O", 0.9502, 0.0024, 0.4297], ["O", 0.7224, 0.7124, 0.8474], ["O", 0.1212, 0.3975, 0.5264], ["O", 0.7855, 0.473, 0.8431], ["O", 0.3062, 0.2897, 0.4132], ["O", 0.1057, 0.6119, 0.4054], ["O", 0.2871, 0.9211, 0.821], ["O", 0.7602, 0.9467, 0.9611], ["O", 0.5941, 0.7498, 0.7882], ["O", 0.1046, 0.8043, 0.5895], ["O", 0.9634, 0.6516, 0.8422], ["O", 0.2878, 0.455, 0.5786], ["O", 0.6076, 0.8692, 0.8877], ["O", 0.3993, 0.1432, 0.8163], ["O", 0.6495, 0.1216, 0.905], ["Ge", 0.3983, 0.0, 0.7994], ["O", 0.8248, 0.1027, 0.6541], ["O", 0.0758, 0.8557, 0.8349], ["O", 0.0741, 0.7233, 0.6628], ["O", 0.4295, 0.5529, 0.5245], ["O", 0.1465, 0.1167, 0.3937], ["O", 0.248, 0.4224, 0.9647], ["O", 0.1165, 0.8397, 0.5074], ["O", 0.6854, 0.6483, 0.7177], ["O", 0.9578, 0.7891, 0.9606], ["O", 0.989, 0.3669, 0.8232], ["O", 0.4915, 0.2702, 0.9568], ["O", 0.2125, 0.277, 0.8214], ["Ta", 0.6096, 0.6163, 0.7623], ["O", 0.7459, 0.8902, 0.6831], ["O", 0.5248, 0.7149, 0.6707], ["Ta", 0.0982, 0.767, 0.7179], ["O", 0.9205, 0.5495, 0.6089], ["O", 0.2913, 0.9545, 0.9633], ["Ta", 0.9049, 0.2461, 0.7474], ["O", 0.3796, 0.9867, 0.7526], ["O", 0.8256, 0.2354, 0.4358], ["O", 0.9682, 0.2814, 0.9636], ["O", 0.6595, 0.1053, 0.4109], ["O", 0.1196, 0.6202, 0.9849], ["Ta", 0.8978, 0.3778, 0.9313], ["Ge", 0.1984, 0.4304, 0.9196], ["O", 0.8328, 0.6524, 0.664], ["O", 0.8415, 0.5052, 0.9606], ["O", 0.6424, 0.627, 0.4023], ["O", 0.0025, 0.6187, 0.5361], ["Ta", 0.8666, 0.2627, 0.6585], ["O", 0.4741, 0.6371, 0.5989], ["O", 0.6083, 0.4971, 0.7994], ["Ta", 0.5762, 0.7975, 0.8426], ["Ta", 0.8938, 0.978, 0.6859], ["Ta", 0.1384, 0.7303, 0.5395], ["O", 0.1938, 0.8879, 0.6977], ["O", 0.6459, 0.1348, 0.9927], ["O", 0.3047, 0.7518, 0.5552]]}, "definitions": "The barrier for holes is the channel's valence edge less the insulator's, and that for electrons is the insulator's conduction edge less the channel's. By our own rule, the glass's valence edge passes over one filled level for every 20 anions, which in oxides usually puts it 0.2 to 0.7 eV under the highest, and with nitrogen can put it further. Its conduction edge passes over up to as many empty levels that are spread over fewer than ten atoms.", "run_times": ["r²SCAN and HSE06 on the channel's crystal in our DFT code (8 atoms): 44 s on 16 vCPUs (Intel Xeon).", "melt, quench and vibrations of the glass with PET-MAD, 6 runs (99 atoms): 1,919 to 2,270 s each on 4 vCPUs (AMD EPYC).", "r²SCAN relaxation of the glass in our DFT code, 6 runs (99 atoms): 188 to 647 s each on 16 vCPUs (AMD EPYC, Intel Xeon).", "levels of the glass in our DFT code, once with HSE06 and twice with dielectric-dependent PBE0, 6 runs (99 atoms): 262 to 554 s each on 16 vCPUs (AMD EPYC, Intel Xeon).", "melt and quench of the insulator on the channel with PET-MAD, 10 runs (236 atoms): 739 to 1,341 s each on 16 vCPUs (AMD EPYC, Intel Xeon).", "r²SCAN relaxation of the stack in our DFT code, 10 runs (236 atoms): 302 to 1,204 s each on 16 vCPUs (AMD EPYC, Intel Xeon)."]}